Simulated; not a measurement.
{"material": "amorphous ErTaO₄ on monolayer WS₂", "family": "amorphous insulators on monolayer channels", "design": {"channel": "WS2", "host": "Ta", "guest": "Er", "share": 0.5, "nitrogen": 0}, "what": "one cell of amorphous ErTaO₄", "formula": "Er16Ta16O64", "method": "Quenched from the melt with the learned potential PET-MAD, which also gave the vibrations, and relaxed with its cell in r²SCAN (our DFT code). The gap with vibrations is from one snapshot, so its difference from the gap at rest is noisy. A gap is at Γ. It passes over one filled level for every 20 anions, and up to as many empty ones that are spread over fewer than ten atoms. The optical permittivity is from r²SCAN in VASP.", "check_against_measurements": {"summary": "This method failed its check, against 20 barriers for holes by photoemission on MoS₂ and WS₂ of one or more layers. A change of insulator was 1.31 eV off (root mean square), where 0.5 was allowed and predicting no change gives 1.28. The values were 1.0 eV off, and the worst, one each of TiO₂ and ZnO, 2.5 eV. Three changes of channel on silica were 0.95 eV off, against 0.57. Six conduction edges by internal photoemission were from 0.4 eV too low to 1.4 eV too high. These figures are from before hydrogen was tethered to the anions in the melt. The channel's gap, which the barrier for electrons subtracts, is unchecked, as are the density, the permittivity and the bonds.", "properties": {}}, "known_limit": "Where our DFT code holds a lanthanide's 4f shell in the core, it uses pslibrary's PAW files with an added f projector. That projector was set by agreement with VASP, so a repeat in VASP isn't wholly independent.", "caveats": ["The learned potential treated Er as Y. DFT has Er with its 4f shell in the core, so the edges leave out any 4f levels.", "By our own rule, a cell is partly crystallised if its cations' strongest Bragg peak is over half a perfect crystal's. Glassy ones have 0.15 to 0.4 of it, and some lie between.", "The hybrid's gaps of these glasses can miss those of real films by about 2 eV either way. Silica's is 9.9 eV against a measured 8.9 (Afanas'ev and Stesmans, 2000)."], "quench_ps": 13.8, "partly_crystallised": false, "density_g_cm3": 8.112, "optical_permittivity_zz": 3.808, "gap_ev": {"r2scan": 4.022, "hse06": 5.117, "dielectric_dependent_pbe0": 6.003, "dielectric_dependent_pbe0_with_vibrations": 5.543}, "cations": {"Er": {"anions_around": 6.938, "median_bond_angstrom": 2.294}, "Ta": {"anions_around": 5.75, "median_bond_angstrom": 1.961}}, "largest_force_left_ev_angstrom": 0.043, "structure_from_learned_potential": {"lattice_angstrom": [[11.175, 0.0, 0.0], [0.0, 11.175, 0.0], [0.0, 0.0, 11.175]], "sites_fractional": [["O", 0.7344, 0.1834, 0.7931], ["O", 0.5941, 0.9905, 0.7026], ["Er", 0.7264, 0.5929, 0.5736], ["Er", 0.4212, 0.147, 0.3509], ["O", 0.4878, 0.8247, 0.8463], ["O", 0.0631, 0.7111, 0.5107], ["O", 0.3434, 0.871, 0.6506], ["O", 0.8923, 0.8696, 0.9836], ["Ta", 0.4183, 0.0213, 0.6409], ["Er", 0.7313, 0.8956, 0.1321], ["O", 0.8191, 0.8767, 0.7589], ["Ta", 0.2204, 0.7865, 0.5446], ["O", 0.0369, 0.7831, 0.1941], ["Er", 0.9261, 0.7108, 0.352], ["O", 0.7702, 0.2646, 0.578], ["O", 0.9127, 0.6434, 0.7601], ["Er", 0.1043, 0.5243, 0.5807], ["O", 0.7733, 0.0284, 0.541], ["O", 0.2169, 0.2027, 0.3509], ["O", 0.5109, 0.4863, 0.6506], ["Ta", 0.8682, 0.0696, 0.3877], ["O", 0.2492, 0.3848, 0.6159], ["O", 0.0028, 0.1244, 0.4827], ["Ta", 0.6505, 0.819, 0.7819], ["Ta", 0.1712, 0.3465, 0.2843], ["O", 0.144, 0.937, 0.5372], ["Er", 0.0972, 0.3173, 0.9667], ["O", 0.6872, 0.6614, 0.8402], ["O", 0.42, 0.3346, 0.8064], ["O", 0.7397, 0.977, 0.3112], ["O", 0.2909, 0.7633, 0.402], ["O", 0.2706, 0.2519, 0.0319], ["Er", 0.9437, 0.8813, 0.5933], ["Ta", 0.6089, 0.6267, 0.2694], ["Ta", 0.4858, 0.9653, 0.9666], ["O", 0.6032, 0.5909, 0.4278], ["O", 0.9538, 0.9136, 0.3974], ["Er", 0.3751, 0.8205, 0.2147], ["O", 0.6096, 0.7641, 0.6307], ["O", 0.3024, 0.429, 0.2252], ["Ta", 0.3386, 0.5294, 0.0819], ["Ta", 0.8208, 0.5289, 0.8791], ["Er", 0.8567, 0.4231, 0.2877], ["Ta", 0.8719, 0.3069, 0.7135], ["O", 0.5229, 0.2052, 0.639], ["O", 0.0473, 0.3054, 0.1759], ["O", 0.1698, 0.4942, 0.0318], ["O", 0.9915, 0.5546, 0.2193], ["O", 0.2312, 0.6615, 0.6671], ["O", 0.4911, 0.1385, 0.9823], ["O", 0.663, 0.9363, 0.926], ["O", 0.8212, 0.3273, 0.1068], ["O", 0.7704, 0.4564, 0.7206], ["O", 0.9846, 0.1558, 0.9907], ["Ta", 0.6752, 0.1369, 0.6438], ["Er", 0.135, 0.0091, 0.3491], ["O", 0.9184, 0.6195, 0.9904], ["O", 0.367, 0.61, 0.9252], ["Ta", 0.35, 0.2102, 0.8944], ["O", 0.3359, 0.8943, 0.0029], ["O", 0.3787, 0.0518, 0.8122], ["O", 0.4663, 0.6226, 0.1675], ["O", 0.5018, 0.0147, 0.4888], ["O", 0.4592, 0.4212, 0.0289], ["O", 0.1049, 0.4318, 0.4062], ["O", 0.3128, 0.9897, 0.2819], ["O", 0.6717, 0.472, 0.2244], ["O", 0.5472, 0.2061, 0.2346], ["O", 0.4328, 0.3255, 0.4508], ["O", 0.837, 0.2226, 0.3136], ["O", 0.3087, 0.1318, 0.5845], ["O", 0.8066, 0.7661, 0.5069], ["O", 0.9788, 0.0653, 0.2384], ["O", 0.6876, 0.4579, 0.9487], ["O", 0.004, 0.365, 0.6331], ["Er", 0.52, 0.5068, 0.8525], ["Ta", 0.4166, 0.355, 0.6087], ["O", 0.9551, 0.1584, 0.7374], ["O", 0.2433, 0.6718, 0.1501], ["O", 0.9267, 0.3892, 0.869], ["Er", 0.6146, 0.3144, 0.1057], ["O", 0.1959, 0.2232, 0.8146], ["Er", 0.851, 0.0431, 0.8886], ["Er", 0.6407, 0.8713, 0.456], ["Ta", 0.0759, 0.65, 0.1073], ["Er", 0.1278, 0.203, 0.6246], ["O", 0.7539, 0.7133, 0.2295], ["O", 0.0592, 0.861, 0.7638], ["O", 0.863, 0.5371, 0.4441], ["O", 0.1146, 0.7271, 0.9445], ["Er", 0.2871, 0.7712, 0.8427], ["O", 0.5362, 0.9177, 0.118], ["O", 0.5435, 0.7894, 0.3133], ["Ta", 0.8997, 0.1817, 0.1354], ["Ta", 0.9664, 0.7701, 0.8682], ["O", 0.776, 0.0856, 0.0749]]}, "structure_after_r2scan": {"lattice_angstrom": [[10.636, -0.386, -0.05], [-0.386, 11.391, -0.136], [-0.05, -0.136, 11.158]], "sites_fractional": [["O", 0.7268, 0.1634, 0.7904], ["O", 0.5341, 0.009, 0.7517], ["Er", 0.76, 0.599, 0.5846], ["Er", 0.44, 0.1495, 0.3513], ["O", 0.4785, 0.8034, 0.8449], ["O", 0.1488, 0.6488, 0.426], ["O", 0.3172, 0.8775, 0.658], ["O", 0.9018, 0.8736, 0.9901], ["Ta", 0.3722, 0.0374, 0.6446], ["Er", 0.7019, 0.8976, 0.1471], ["O", 0.8268, 0.8775, 0.7705], ["Ta", 0.2486, 0.7581, 0.5222], ["O", 0.0855, 0.7895, 0.2083], ["Er", 0.9658, 0.723, 0.366], ["O", 0.7525, 0.2388, 0.5803], ["O", 0.9002, 0.6424, 0.7674], ["Er", 0.1058, 0.496, 0.5405], ["O", 0.7581, 0.0039, 0.5595], ["O", 0.2401, 0.1954, 0.318], ["O", 0.5254, 0.5023, 0.639], ["Ta", 0.8558, 0.066, 0.4018], ["O", 0.2566, 0.3712, 0.5958], ["O", 0.0007, 0.0982, 0.517], ["Ta", 0.6482, 0.8057, 0.7932], ["Ta", 0.1955, 0.3281, 0.2464], ["O", 0.1268, 0.8673, 0.496], ["Er", 0.0669, 0.3285, 0.98], ["O", 0.6783, 0.653, 0.8401], ["O", 0.4291, 0.3399, 0.7847], ["O", 0.7043, 0.9874, 0.3276], ["O", 0.3928, 0.7837, 0.4294], ["O", 0.2403, 0.2604, 0.0611], ["Er", 0.9491, 0.9094, 0.6057], ["Ta", 0.6475, 0.6364, 0.2659], ["Ta", 0.4745, 0.9727, 0.94], ["O", 0.6427, 0.6542, 0.4311], ["O", 0.9292, 0.9166, 0.391], ["Er", 0.3728, 0.8347, 0.2247], ["O", 0.6229, 0.7791, 0.6319], ["O", 0.3306, 0.4388, 0.2219], ["Ta", 0.3467, 0.5376, 0.0774], ["Ta", 0.8189, 0.5236, 0.8798], ["Er", 0.8947, 0.4156, 0.3059], ["Ta", 0.8578, 0.2925, 0.7168], ["O", 0.4986, 0.2009, 0.6287], ["O", 0.0284, 0.3148, 0.1765], ["O", 0.1604, 0.4992, 0.054], ["O", 0.9863, 0.5718, 0.224], ["O", 0.2297, 0.6493, 0.6501], ["O", 0.4564, 0.1385, 0.9527], ["O", 0.6616, 0.9248, 0.9305], ["O", 0.7975, 0.3201, 0.1274], ["O", 0.7657, 0.4449, 0.7199], ["O", 0.97, 0.1591, 0.0083], ["Ta", 0.6457, 0.1095, 0.6411], ["Er", 0.137, 0.0203, 0.3696], ["O", 0.9174, 0.6199, 0.9965], ["O", 0.362, 0.6002, 0.9177], ["Ta", 0.3397, 0.2548, 0.9134], ["O", 0.3089, 0.9208, 0.9329], ["O", 0.297, 0.1213, 0.7696], ["O", 0.5168, 0.5817, 0.1426], ["O", 0.512, 0.0177, 0.5186], ["O", 0.4294, 0.3972, 0.9997], ["O", 0.1105, 0.3977, 0.3753], ["O", 0.3195, 0.9856, 0.305], ["O", 0.7038, 0.482, 0.2676], ["O", 0.5295, 0.2173, 0.2086], ["O", 0.4602, 0.3256, 0.4416], ["O", 0.8351, 0.2206, 0.3355], ["O", 0.2589, 0.0947, 0.5347], ["O", 0.8727, 0.75, 0.5386], ["O", 0.9752, 0.0796, 0.2576], ["O", 0.6742, 0.4623, 0.9567], ["O", 0.9987, 0.3497, 0.6319], ["Er", 0.5158, 0.5076, 0.8416], ["Ta", 0.4328, 0.3611, 0.5991], ["O", 0.9596, 0.1619, 0.7595], ["O", 0.2747, 0.6769, 0.1446], ["O", 0.9103, 0.384, 0.8753], ["Er", 0.6016, 0.3661, 0.1314], ["O", 0.1877, 0.2979, 0.8356], ["Er", 0.8431, 0.0406, 0.9017], ["Er", 0.6013, 0.8535, 0.4547], ["Ta", 0.0829, 0.6554, 0.1109], ["Er", 0.1348, 0.2087, 0.657], ["O", 0.7903, 0.7296, 0.2248], ["O", 0.072, 0.8532, 0.7625], ["O", 0.9053, 0.5279, 0.4695], ["O", 0.1188, 0.7274, 0.9481], ["Er", 0.2746, 0.7595, 0.8225], ["O", 0.5012, 0.9318, 0.1007], ["O", 0.5634, 0.79, 0.2617], ["Ta", 0.879, 0.1808, 0.1535], ["Ta", 0.9655, 0.7762, 0.8716], ["O", 0.7589, 0.0713, 0.0867]]}, "run_times": ["r²SCAN and HSE06 on the channel in our DFT code, 2 runs (3 to 12 atoms): 22 to 28 s each on 16 vCPUs (AMD EPYC, Intel Xeon).", "melt, quench and vibrations of the glass with PET-MAD, 6 runs (96 atoms): 819 to 1,031 s each on 4 vCPUs (Intel Xeon).", "r²SCAN relaxation of the glass in our DFT code, 6 runs (96 atoms): 144 to 791 s each on 16 vCPUs (AMD EPYC, Intel Xeon).", "levels of the glass in our DFT code, once with HSE06 and twice with dielectric-dependent PBE0, 6 runs (96 atoms): 209 to 1,172 s each on 16 vCPUs (AMD EPYC, Intel Xeon).", "melt and quench of the film with PET-MAD, 16 runs (120 atoms): 681 to 2,093 s each on 4 vCPUs (AMD EPYC, Intel Xeon).", "relaxation of the sheet on the film with PET-MAD and D3, 16 runs (156 atoms): 253 to 636 s each on 4 vCPUs (AMD EPYC, Intel Xeon).", "r²SCAN+rVV10 relaxation of the stack in our DFT code, 16 runs (156 atoms): 68 to 209 s each on 16 vCPUs (AMD EPYC, Intel Xeon)."]}